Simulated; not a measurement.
{"formula": "Ni2V8O15", "space_group": "C2/c", "property": "magnetic ground state among collinear orders", "method": {"name": "r²SCAN+U (U = 2.4 eV on Ni and 1 eV on V)", "program": "dft", "known_error": "On oxides and halides with a U in our tests, it told rightly whether a magnet has a net moment or is an antiferromagnet in 158 of 184, missed measured ordered moments by 0.3 μB on average, and gave an order to 10 of 11 that really have none. Its competing phases and elements may have used one too. Put on one zero, their energies agreed within 0.13 meV per atom in nine of ten, but about one magnetic run in fifty ended in another state."}, "notes": ["The moments are spins alone, and a site's is that within a sphere whose radius is about 0.4 of its atom's shortest bond.", "A label such as V1 counts that element's sites, in the structure's order.", "The polarisation is averaged over about 0.1 eV."], "caution": "Some of these results are doubtful; see the notes after them.", "structure": {"cell": {"a": 9.661, "b": 5.001, "c": 20.657, "beta": 94.2}, "sites": [["Ni", "8f", 0.1601, 0.2416, 0.1302], ["V", "8f", 0.0379, 0.2632, 0.9715], ["V", "8f", 0.0606, 0.2579, 0.8301], ["V", "8f", 0.14, 0.2549, 0.2702], ["V", "8f", 0.243, 0.2544, 0.5714], ["O", "4e", 0, 0.9417, 0.25], ["O", "8f", 0.0288, 0.4073, 0.1898], ["O", "8f", 0.07, 0.1145, 0.6094], ["O", "8f", 0.1029, 0.4364, 0.0476], ["O", "8f", 0.1289, 0.0925, 0.4886], ["O", "8f", 0.1619, 0.4105, 0.9119], ["O", "8f", 0.1909, 0.0619, 0.3497], ["O", "8f", 0.2307, 0.4031, 0.7859]], "relaxed_in": "r²SCAN+U (U = 2.4 eV on Ni and 1 eV on V)", "starting_structure": "a calculated one from the Materials Project"}, "values": {"magnetic_order": "ferrimagnetic", "kind_of_order_is_decided_in_this_method": true, "net_moment_μB_per_formula_unit": 10.0, "magnetisation_T": 0.47, "site_moments_μB": {"Ni": -1.63, "V1": 1.19, "V2": 1.37, "V3": 1.36, "V4": 1.47, "O2": -0.08, "O3": -0.06, "O4": -0.07, "O6": -0.05, "O7": -0.06, "O8": -0.06}, "spin_polarisation_at_fermi_level_percent": 100, "whole_band_gap_of_the_insulating_spin_eV": 3.35, "list_of_orders": [{"order": "the ground state's order (spins opposed in all of the Ni–V2 pairs at 2.76 Å, none of the V1–V4 pairs at 2.78 Å, none of the V1–V1 pairs at 2.89 Å, all of the Ni–V3 pairs at 2.92 Å, all of the Ni–V1 pairs at 3.69 Å, all of the Ni–V3 pairs at 3.70 Å and all of the Ni–V1 pairs at 3.72 Å)", "energy_meV_per_magnetic_atom": -15.6}, {"order": "spins opposed in all of the Ni–V2 pairs at 2.76 Å, none of the V1–V4 pairs at 2.78 Å, none of the V1–V1 pairs at 2.89 Å, half of the Ni–V3 pairs at 2.92 Å, all of the Ni–V1 pairs at 3.69 Å, half of the Ni–V3 pairs at 3.70 Å and all of the Ni–V1 pairs at 3.72 Å", "energy_meV_per_magnetic_atom": -4.9}, {"order": "spins opposed in all of the Ni–V2 pairs at 2.76 Å, none of the V1–V4 pairs at 2.78 Å, all of the V1–V1 pairs at 2.89 Å, all of the Ni–V3 pairs at 2.92 Å, all of the Ni–V1 pairs at 3.69 Å, all of the Ni–V3 pairs at 3.70 Å and all of the Ni–V1 pairs at 3.72 Å", "energy_meV_per_magnetic_atom": -4.1}, {"order": "parallel spins", "energy_meV_per_magnetic_atom": 0}]}, "ground_state": {"method": "r²SCAN+U", "program": "dft", "energy_above_hull_meV_per_atom": 19}, "notes_on_the_results": {"notes": ["By their coarse meshes of k-points, the list's energies can be several meV off.", "The lowest calculated mixture of competing phases rests on the fitted energy of Ni, with which that metal's compounds are usually off by 0.1 eV for each of its atoms, and seldom by over 0.3. Alloys and other metal-rich compounds of Ni are left out in r²SCAN+U, and one of them might lower the mixture.", "Spins are opposed in all of the Ni–V2 pairs at 2.76 Å and in none of the V1–V1 pairs at 2.77 Å.", "This is the lowest state found from 79 collinear starts. The list's distances and energies, per Ni or V atom, are from rougher runs with fewer k-points, on the structure relaxed from parallel spins. With the two compared states relaxed and with the full k-points, this state lies 28 meV per Ni or V atom below parallel spins. The list leaves out further states, from +0.4 up.", "The electrons with a U may settle in several states, and this is the lowest that a search found in this cell.", "It is a half-metal, with its gap in the minority spin.", "The crystal comes out as a metal with its U, which suits insulators: a U favours moments, and an order of charges or orbitals that would open a gap can be missed."]}}